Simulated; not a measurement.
{"formula": "Hf3GeO8", "space_group": "P-43m", "property": "Seebeck coefficient against doping and temperature", "of": {"carriers": "electrons"}, "method": {"name": "Boltzmann equation at a constant relaxation time, on HSE06's bands with spin–orbit coupling, as our own script fitted them to its levels and r²SCAN's", "program": "The DFT code and BoltzTraP2 26.3.1"}, "notes": ["BoltzTraP2 interpolated the bands from 76 k-points that symmetry leaves distinct, and misses further points near the edges by about 1 meV.", "Each mass is that of one parabolic band with as many electrons and the same conductivity or Seebeck coefficient.", "While one sign of carrier conducts, the coefficient depends on how the relaxation time changes with energy, and not on its length. The second set of values has scattering in proportion to the density of states, which in doped crystals missed measurements by more, nearly always falling short, and sometimes had the wrong sign.", "Doping only moves the Fermi level in the static crystal's bands, which is crude at 10²¹ per cm³. Phonon drag and polarons are left out, and whether the crystal can be so doped or so heated isn't calculated.", "The remaining notes are on the crystal's structure and ground state.", "The gap in r²SCAN is typically 20 to 30% too narrow, by our tests."], "caution": "Some of these results are doubtful; see the notes after them.", "structure": {"cell": {"a": 5.036}, "sites": [["Hf", "3c", 0, 0.5, 0.5], ["Ge", "1a", 0, 0, 0], ["O", "4e", 0.2043, 0.2043, 0.2043], ["O", "4e", 0.6997, 0.6997, 0.6997]], "relaxed_in": "r²SCAN", "starting_structure": "a calculated one from the Alexandria database"}, "values": {"net_doping_per_cm3": [1e+18, 1e+19, 1e+20, 1e+21], "seebeck_coefficient_microvolt_per_K": {"300 K": [-607, -410, -219, -74], "600 K": [-701, -502, -307, -131], "900 K": [-754, -556, -359, -172]}, "seebeck_coefficient_with_scattering_by_density_of_states_microvolt_per_K": {"300 K": [-553, -356, -169, -37], "600 K": [-641, -443, -248, -76], "900 K": [-692, -493, -296, -110]}, "conductivity_over_relaxation_time_1e18_per_ohm_m_s": {"300 K": [0.017, 0.17, 1.7, 15], "600 K": [0.015, 0.15, 1.5, 13], "900 K": [0.013, 0.13, 1.3, 11]}, "fermi_level_above_the_conduction_band_bottom_eV": {"300 K": [-0.12, -0.06, 0.01, 0.13], "600 K": [-0.29, -0.18, -0.05, 0.11], "900 K": [-0.5, -0.32, -0.14, 0.07]}, "conductivity_mass_in_electron_masses": {"300 K": [1.6, 1.6, 1.7, 1.9], "600 K": [1.8, 1.8, 1.9, 2.1], "900 K": [2.2, 2.2, 2.2, 2.5]}, "seebeck_mass_in_electron_masses": {"300 K": [2.4, 2.4, 2.4, 2.5], "600 K": [2.5, 2.5, 2.5, 2.5], "900 K": [2.5, 2.5, 2.5, 2.5]}, "highest_power_factor_over_relaxation_time_1e10_W_per_m_K2_s": {"300 K": 9.6, "600 K": 24, "900 K": 33}, "doping_at_that_power_factor_per_cm3": {"300 K": 3e+20, "600 K": 7e+20, "900 K": 1e+21}, "seebeck_coefficient_at_that_power_factor_microvolt_per_K": {"300 K": -136, "600 K": -152, "900 K": -172}, "gap_of_these_bands_eV": 6.1}, "ground_state": {"method": "r²SCAN", "program": "dft", "energy_above_hull_meV_per_atom": 13, "magnetic_order": "none"}, "notes_on_the_results": {"notes": ["The bands are r²SCAN's, corrected by a fit to HSE06's own levels at 36 k-points. Near the edges the fit misses a point that is left out of it by about 2 meV, on average.", "The bands have a gap of 6.10 eV, against a gap of 4.89 eV in r²SCAN with spin–orbit coupling.", "Within 0.3 eV of their bottom, the conduction bands have minima at Γ (one valley, shared by 2 bands).", "The highest power factor is sought among the dopings of 10¹⁷ to 10²¹ per cm³ that give the coefficient the carriers' own sign, and leave the Fermi level within 0.5 eV of the gap. At 900 K it is still rising at one of those limits."], "on_the_method": {"known_error": "In our only tests with gaps over 1 eV in r²SCAN, on three oxides and TiCoSb, whose gaps reach 2.2 eV, it fell short of all 14 measured coefficients, typically by a third."}}, "run_times": {"this_property": ["r²SCAN+SOC single point with band energies, 2 runs (12 atoms, 5×5×5 k-mesh): 14 s (bands at 28 k-points) and 20 s (bands at 84 k-points) on 16 vCPUs (AMD EPYC).", "r²SCAN+SOC single point with band energies (12 atoms, 5×5×5 k-mesh, bands at 6 k-points): 18 s on 4 vCPUs (AMD EPYC).", "Gaussian-process model of a hybrid's correction to the bands, 3 runs: 1 to 2 s each on 4 vCPUs (Intel Xeon), summing to 5 s.", "HSE06+SOC single point with band energies, 2 runs (12 atoms, 32 k-points, light settings): 2.0 min (bands at 12 k-points) and 2.9 min (bands at 18 k-points) on 16 vCPUs (AMD EPYC).", "BoltzTraP2, band interpolation and Boltzmann transport (12 atoms, 24 bands, 76 irreducible k-points): 9 s on 4 vCPUs (AMD EPYC).", "BoltzTraP2, band interpolation and search for valleys (12 atoms, 24 bands, 76 irreducible k-points): 3 s on 4 vCPUs (AMD EPYC).", "Together these used 90 vCPU-minutes."]}}